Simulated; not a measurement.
{"formula": "Pd2Ge", "space_group": "P-62m", "property": "dilute substitutional solute", "of": {"solute": "Ga"}, "method": {"name": "r²SCAN supercell, relaxed in a fixed cell and corrected for its strain", "program": "dft", "known_error": "In pure non-magnetic metals, plain r²SCAN missed 22 measured heats of solution by 0.13 eV on average and up to 0.5, 32 changes of volume by 0.6 Å³ and up to 3.8, with transition metals' the worst, and 18 bindings with a vacancy by 0.07 eV and up to 0.2, and all three heats at saturation were 0.3 to 0.7 eV too high; no compound was checked."}, "notes": ["One atom of Ga took the place of one of Ge or Pd in a supercell of 54 atoms that repeats every 9.7 Å, and the atoms were relaxed in the fixed cell. Each of four unlike sites was calculated.", "An element's sites are numbered in the order in which the structure lists them."], "caution": "The crystal's structure or ground state is in some doubt; see the notes after the results.", "values": {"replaces": "Ge", "site": ["Ge", "2d", "1/3", "2/3", 0.5], "heat_of_solution_from_its_element_eV": -1.48, "chemical_potential_of_the_replaced_atom_for_that_heat_from_its_element_eV": -1.15, "heat_of_solution_at_saturation_eV": 0.04, "change_of_volume_Å3_per_solute_atom": -0.3}, "structure": {"cell": {"a": 6.671, "c": 3.514}, "sites": [["Pd", "3f", 0.3931, 0, 0], ["Pd", "3g", 0.733, 0, 0.5], ["Ge", "1a", 0, 0, 0], ["Ge", "2d", "1/3", "2/3", 0.5]], "relaxed_in": "r²SCAN", "starting_structure": "a calculated one from the Materials Project"}, "ground_state": {"method": "r²SCAN", "program": "dft", "energy_above_hull_meV_per_atom": 0, "magnetic_order": "none"}, "notes_on_the_results": {"notes": ["Its heat of solution on Ge2 is −1.48 eV, counted from α-Ga (space group Cmce), so dissolving it gives off heat. That is for the growth of the host that favours the solute most, with a chemical potential, counted from the element at 0 K, of −1.15 eV for Ge, in equilibrium with solid Pd₂₁Ge₈ from the Materials Project. The heat would be −1.36 eV on Ge1, 0.24 eV on Pd1 and 0.71 eV on Pd2, in the growth that favours each. So those differences needn't be site preferences. The Ga prefers the site of Ge2 to that of Pd1 by 2.25 eV where the host is grown poorest in Ge, and the site of Ge2 to that of Pd1 by 0.68 eV where it is poorest in Pd. At saturation the heat on Ge2 is 0.04 eV, with chemical potentials, counted from the elements at 0 K, of −0.69 eV for Ga and −0.32 eV for Ge, in equilibrium with solid Pd₂Ga from the Materials Project. The higher the heat at saturation, the less dissolves.", "With the Ga on Ge2, relaxing moves the nearest atoms: 9 Pd by 0.01 Å outwards on average. The Ga stays on the site, and as nearest neighbours has 9 Pd at 2.51 to 2.71 Å. By the cell's stress and the host's bulk modulus, each atom of Ga would shrink the crystal by 0.3 Å³, or 2% of a mean atom's volume. This state has no moments, and no run started with one on the solute.", "On Ge1 the Ga would change the volume by −0.4 Å³, and has 9 Pd at 2.51 to 2.64 Å. On Pd1 it would change the volume by +3.5 Å³, and has 6 Pd at 2.69 to 2.78 Å and 5 Ge at 2.78 to 2.88 Å. On Pd2 it would change the volume by +4.4 Å³, and has 4 Ge at 2.64 to 2.67 Å and 8 Pd at 2.66 to 3.14 Å.", "No site between the atoms was calculated. Each cell was relaxed again after the Ga had been pushed 0.3 Å off its place, so that no symmetry could hold it. That gained no more than 0.02 eV. A lower form may still have been missed. Zero-point motion and the entropy of vibrations are left out.", "The remaining notes are on the crystal's structure and ground state.", "Learned potentials relaxed some other structures of this formula and put them higher, and DFT didn't calculate them, so one may still be lower."]}, "run_times": {"this_property": ["Choice of a supercell: 2 s on 16 vCPUs (AMD EPYC).", "r²SCAN single point (9 atoms, 1,050 k-points): 47 s on 16 vCPUs (AMD EPYC).", "r²SCAN single point, 10 runs: from 36 s (9 atoms, 1,050 k-points) to 3.4 min (54 atoms, 175 k-points) on 16 vCPUs (AMD EPYC), summing to 17 min.", "r²SCAN relaxation in a fixed cell, 12 runs (54 atoms, 3×3×3 k-mesh): from 28 s (4 steps) to 1.8 min (5 steps) on 16 vCPUs (AMD EPYC), summing to 13 min.", "Together these used 8.1 vCPU-hours.", "Its runs, timed or not, include those on the perfect crystal, but not any shared ones behind its elements' energies and its competing phases."]}}